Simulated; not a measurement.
{"formula": "Fe2TiSi", "space_group": "Fm-3m", "property": "relaxed structure and formation energy", "method": {"name": "r²SCAN", "program": "dft", "known_error": "On alloys and other crystals with few anions or none in our tests, it missed measured formation enthalpies by 0.05 eV per atom and volumes by 1.5% on average."}, "notes": ["A learned potential took the relaxation's first steps, and DFT finished it. No distortion of lower symmetry was looked for, except any that an order of spins or orbitals brings, so the crystal may be unstable against one.", "The hull is built from a list of measured and predicted phases of these elements, in the same method. Most of those were relaxed by a learned potential and then loosely by DFT, which in a few left the potential's cell as it was.", "In our tests the cohesive energies of 22 transition metals missed by 0.4 eV per atom on average, and a compound carries its elements' errors in proportion.", "Our list of phases has no other structure of this formula, so none was compared.", "The relaxed crystal is itself among the listed phases, one from the Materials Project.", "r²SCAN puts the magnetic metals Cr, Fe and Co too low in energy beside many of their compounds, so one that has been made can seem unstable, most of all where that element is among its competing phases. In our tests, the formation energies of CoSb, Co₂P, Zr₂Co, HfCo₂, FeGe, FeSi and Cr₃Si lay about 0.1 to 0.2 eV per atom above measured ones, but those of Pt's alloys with Cr or Fe (CrPt₃, FePt, FePt₃ and Fe₃Pt) lay about as far below.", "In an intermetallic compound, boride, carbide or silicide of a transition metal, the gap in r²SCAN can be too wide as well as too narrow."], "structure": {"cell": {"a": 5.645}, "sites": [["Fe", "8c", 0.25, 0.25, 0.25], ["Ti", "4a", 0, 0, 0], ["Si", "4b", 0.5, 0.5, 0.5]], "relaxed_in": "r²SCAN", "before_relaxation": {"source": "a calculated one from the Materials Cloud three-dimensional crystals database, as copied in the data set Massive Atomic Diversity", "space_group": "Fm-3m", "cell": {"a": 5.628}, "sites": [["Fe", "8c", 0.25, 0.25, 0.25], ["Ti", "4a", 0, 0, 0], ["Si", "4b", 0.5, 0.5, 0.5]]}}, "values": {"formation_energy_eV_per_atom": -0.525, "energy_above_hull_meV_per_atom": 0, "cohesive_energy_eV_per_atom": 5.2, "band_gap_eV": 0.79, "gap_is_direct": false, "least_direct_gap_eV": 0.84, "density_g_per_cm3": 6.93, "volume_Å3_per_atom": 11.24, "magnetic_order": "none", "dimensions_of_bonding": 3, "is_polar": false, "nearest_neighbours_Å": {"Fe–Si": 2.44, "Fe–Ti": 2.44}, "neighbours": {"Fe": "4 Ti at 2.44 Å, 4 Si at 2.44 Å and 6 Fe at 2.82 Å", "Ti": "8 Fe at 2.44 Å and 6 Si at 2.82 Å", "Si": "8 Fe at 2.44 Å and 6 Ti at 2.82 Å"}, "shortest_distances_of_other_pairs_Å": {"Ti–Ti": 3.99, "Si–Si": 3.99}, "lowest_mixture_of_other_formulas": [{"formula": "TiFeSi", "space_group": "P-62m", "share_of_atoms": 0.614, "formation_energy_eV_per_atom": -0.649, "structure_is_from": "the Materials Project"}, {"formula": "Fe10Si", "space_group": "C2/m", "share_of_atoms": 0.25, "formation_energy_eV_per_atom": -0.097, "structure_is_by_analogy": true}, {"formula": "Ti2Fe3Si", "space_group": "P6_3/mmc", "share_of_atoms": 0.136, "formation_energy_eV_per_atom": -0.485, "structure_is_by_analogy": true}], "energy_above_that_mixture_meV_per_atom": -37}, "measured": ["Measured on Fe2TiSi (full Heusler L2_1, Fm-3m): band gap 0.4 eV (film, 300 K, optical absorption)."], "notes_on_the_results": {"notes": ["The formation energy is relative to ferromagnetic bcc Fe, ω-Ti (lower in r²SCAN than its usual form) and diamond Si.", "No moments survive from a start with parallel spins.", "The band gap is indirect, from Γ to X. The least direct gap lies at Γ."]}, "run_times": {"relaxation_and_ground_state": ["r²SCAN single point, 2 runs (4 atoms): 5 s (1,024 k-points) and 12 s (6×6×6 k-mesh, spin-polarised) on 4 vCPUs (Intel Xeon).", "r²SCAN relaxation (4 atoms, 432 k-points, 4 steps): 9 s on 4 vCPUs (Intel Xeon).", "r²SCAN single point with band energies, 2 runs (4 atoms, 8×8×8 k-mesh): 3 s (bands at 5 k-points) and 5 s (bands at 108 k-points) on 4 vCPUs.", "Together these used 2.3 vCPU-minutes."]}}